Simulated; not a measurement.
{"formula": "NaCoGaF6", "space_group": "P-31c", "property": "Bader charges", "method": {"name": "r²SCAN+U (U = 2.3 eV on Co), with Bader's analysis of the density", "program": "our DFT code", "known_error": "In our tests on over 100 crystals, our DFT code's and VASP's mean charges of an element differed by 0.01 e in the median, and by about 0.3 e at most, in perchlorates, where our DFT code's match a calculation with all the electrons."}, "notes": ["A Bader charge is not an oxidation state: in a salt it's usually smaller, and in an alloy it also counts how the atoms share the space.", "Our own script averages the atoms' charges, and gives any maximum of the density on a bond between two like atoms of a non-metal or metalloid to those atoms.", "The remaining notes are on the crystal's structure and ground state.", "In our tests on five chlorides and bromides, the gap in r²SCAN with a U was up to 1.5 eV too narrow. We have tested no fluoride, whose gap may be several eV too narrow.", "r²SCAN+U can choose the wrong magnetic order, or give one to a crystal that really has none."], "caution": "The crystal's structure or ground state is in some doubt; see the notes after the results.", "structure": {"cell": {"a": 5.223, "c": 9.544}, "sites": [["Na", "2b", 0, 0, 0], ["Co", "2c", "1/3", "2/3", 0.25], ["Ga", "2d", "2/3", "1/3", 0.25], ["F", "12i", 0.0215, 0.3699, 0.6413]], "relaxed_in": "r²SCAN+U (U = 2.3 eV on Co)", "starting_structure": "a calculated one from the Alexandria database"}, "values": {"mean_charges_e": {"Na": 0.92, "Co": 1.55, "Ga": 2.19, "F": -0.78}, "mean_basin_volumes_Å3": {"Na": 8.3, "Co": 9.4, "Ga": 6.5, "F": 14.7}}, "ground_state": {"method": "r²SCAN+U", "program": "our DFT code", "energy_above_hull_meV_per_atom": 4, "magnetic_order": "ferromagnetic", "kind_of_order_is_decided_in_this_method": false}, "notes_on_the_results": {"notes": ["The remaining notes are on the crystal's structure and ground state.", "The magnetic order is undecided, since the lowest states are too close to rank with confidence."]}, "run_times": {"this_property": ["Our DFT code, r²SCAN+U single point with Bader charges (18 atoms, 196 k-points, spin-polarised): 22 s on 16 vCPUs (Intel Xeon)."]}}